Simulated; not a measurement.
{"material": "amorphous Hf₄₄Ta₂₉Al₂₂Sc₅ oxide", "family": "amorphous high-κ oxides", "design": {"base": "Hf", "second": "Ta", "second_percent": 29, "third": "Al", "third_percent": 22, "fourth": "Sc", "fourth_percent": 5, "nitrogen": 0}, "nominal_atomic_percent": {"Al": 7.31, "Hf": 14.62, "O": 66.78, "Sc": 1.66, "Ta": 9.63}, "method": "One cell of this glass, which learned potentials quenched from the melt and DFT then relaxed. One cell's values scatter about the glass's. Springs kept the hot anions from pairing. So fast a quench leaves more disorder than a real glass has, and the composition may really crystallise or unmix. VASP then calculated the cells in r²SCAN+rVV10 at one k-point, without spin. A cell counts as relaxed if no force is over 0.15 eV/Å. A learned potential proposes how the ions follow a strain or a field, and directions in which it slides are pinned. That can leave one cell's modulus a fifth too high. The moduli are Voigt's averages, an upper bound. Neighbours are counted within 1.32 times the cation's usual distance to its three nearest anions, and their means are over the cations. The mean bond length averages each kind of bond's median. The formation energy is from the elements' crystals and molecules, whose runs had their own cutoff and k-meshes, with no correction. The electrons' responses are plain r²SCAN's. The spectrum is of independent electrons on a finer mesh, with the empty bands raised by HSE06's shift. Tauc's line is fitted where α is 30,000 to 200,000 per cm, and no gap is given where it ends well below the cells' lowest transitions. The index is at 633 nm, from ε∞ in a finite field, with that spectrum's dispersion.", "check_against_measurements": {"summary": "Against measurements on dense films and bulk glasses of oxides and oxynitrides, this method's mean error, and its root-mean-square error in a change, were: density 1% low and 5% (45 cases); Young's modulus 18% low and 21% (29 cases); index 1% high and 3% (34 cases); dielectric constant κ 3% low and 37% (76 cases); Tauc gap 13% low and 23% (31 cases, and 1 with no value). Over amorphous materials of all sorts, they were 1% high and 2% for 50 bond lengths, and 1% high and 13% for 53 coordination numbers. No formation energy or thermal conductivity was compared.", "properties": {"density": {"bar": "met", "least_change_taken_as_resolved": "12%"}, "Young's modulus": {"bar": "missed, with an error in a change of 21% (23% among films), against a bar of 11% and 64% for predicting no change", "least_change_taken_as_resolved": "26%"}, "refractive index": {"bar": "missed, with an error in a change of 4.1% among films, against a bar of 3.5% and 19% for predicting no change", "least_change_taken_as_resolved": "7%"}, "dielectric constant κ": {"bar": "missed, with an error in a change of 37% (45% among films), against a bar of 15% and 90% for predicting no change", "least_change_taken_as_resolved": "57%"}, "Tauc gap": {"bar": "missed, with an error in a change of 23%, against a bar of 9% and 39% for predicting no change", "least_change_taken_as_resolved": "26%"}, "mean bond length": {"bar": "missed, with an error in a change of 2.7% among films, against a bar of 2% and 22% for predicting no change", "least_change_taken_as_resolved": "4%"}, "mean coordination number": {"bar": "missed, with an error in a change of 13% (15% among films), against a bar of 10% and 69% for predicting no change", "least_change_taken_as_resolved": "17%"}}}, "atoms_in_the_cell": {"Al": 7, "Hf": 15, "O": 66, "Sc": 2, "Ta": 9}, "density_g_per_cm3": 7.738, "youngs_modulus_gpa": 132.404, "mean_coordination": 5.939, "mean_bond_length_angstrom": 2.032, "formation_energy_ev_per_atom": -3.402, "bulk_modulus_gpa": 121.95, "shear_modulus_gpa": 50.189, "failures": [], "structure_from_the_learned_potential": {"cubic_cell_side_angstrom": 10.697, "positions_angstrom": {"Al": [[9.146, 6.583, 2.65], [3.831, 9.753, 9.193], [1.51, 4.425, 2.619], [8.233, 2.767, 3.09], [1.001, 0.101, 8.673], [8.607, 4.161, 6.159], [2.649, 2.18, 4.367]], "Hf": [[6.758, 8.443, 9.416], [6.638, 5.791, 0.878], [10.263, 8.697, 0.395], [6.037, 10.541, 6.661], [8.404, 0.339, 10.108], [6.803, 2.902, 9.091], [9.037, 7.571, 5.927], [2.192, 7.643, 10.292], [4.391, 5.036, 3.622], [10.178, 4.682, 0.353], [1.095, 7.385, 3.374], [2.974, 9.99, 2.023], [3.27, 2.039, 7.68], [9.375, 10.107, 3.491], [6.175, 0.722, 1.558]], "O": [[5.647, 9.417, 4.989], [0.245, 6.878, 10.597], [1.662, 8.337, 1.561], [8.004, 3.612, 4.605], [8.658, 8.876, 9.953], [7.018, 6.764, 8.369], [1.772, 6.482, 8.347], [2.912, 8.451, 8.479], [5.059, 9.724, 2.364], [4.801, 1.397, 6.305], [3.546, 9.243, 0.147], [0.709, 10.417, 3.283], [3.159, 5.924, 10.508], [2.396, 5.793, 3.469], [1.12, 9.929, 7.119], [0.722, 8.447, 5.164], [0.185, 5.637, 2.264], [2.668, 6.947, 5.897], [7.324, 1.868, 0.223], [6.641, 10.182, 10.639], [3.239, 9.576, 6.037], [9.364, 2.419, 6.882], [7.371, 1.03, 5.707], [2.037, 1.404, 5.868], [1.022, 3.427, 1.064], [7.435, 0.982, 8.315], [1.26, 2.926, 3.564], [2.256, 3.823, 7.371], [7.93, 5.964, 6.074], [4.938, 7.238, 3.698], [0.928, 9.442, 9.86], [3.059, 3.19, 9.764], [4.343, 1.349, 1.086], [9.287, 3.349, 1.768], [10.073, 10.63, 5.437], [9.256, 1.361, 3.33], [1.033, 1.866, 8.36], [9.904, 8.252, 2.39], [5.523, 4.887, 5.325], [1.856, 0.965, 1.174], [2.882, 0.443, 8.829], [9.777, 0.09, 0.938], [6.578, 2.063, 3.052], [8.134, 8.79, 4.512], [5.931, 7.461, 0.157], [2.977, 0.56, 3.732], [3.251, 3.909, 2.025], [5.373, 9.591, 8.374], [10.382, 7.614, 7.377], [5.782, 4.834, 2.337], [5.034, 2.348, 8.629], [7.911, 9.445, 7.033], [5.305, 7.332, 6.455], [8.655, 5.906, 1.01], [9.294, 3.494, 9.451], [7.373, 7.118, 2.703], [2.729, 8.733, 3.746], [4.079, 3.154, 4.38], [6.473, 4.504, 10.158], [7.517, 10.064, 2.5], [0.838, 4.535, 9.472], [10.182, 4.709, 6.796], [4.561, 5.212, 8.072], [7.092, 3.876, 7.236], [9.836, 0.258, 8.575], [9.869, 6.652, 4.306]], "Sc": [[0.089, 1.77, 2.069], [6.042, 2.721, 5.079]], "Ta": [[1.5, 7.993, 7.097], [0.013, 3.47, 8.105], [6.124, 5.71, 7.06], [4.06, 8.052, 5.235], [8.929, 0.54, 6.857], [1.632, 10.338, 5.071], [2.909, 2.545, 0.788], [2.831, 5.005, 8.837], [6.467, 8.663, 3.342]]}}, "structure_relaxed_by_dft": {"cubic_cell_side_angstrom": 10.657, "positions_angstrom": {"Al": [[9.094, 6.533, 2.655], [3.843, 9.73, 9.175], [1.498, 4.409, 2.61], [8.187, 2.774, 3.059], [1.005, 0.105, 8.662], [8.59, 4.175, 6.116], [2.641, 2.179, 4.356]], "Hf": [[6.716, 8.397, 9.399], [6.606, 5.764, 0.888], [10.219, 8.625, 0.39], [6.035, 10.516, 6.648], [8.373, 0.321, 10.076], [6.809, 2.892, 9.053], [9.014, 7.594, 5.931], [2.21, 7.614, 10.266], [4.368, 5.024, 3.607], [10.147, 4.698, 0.321], [1.061, 7.34, 3.379], [2.916, 9.958, 2.024], [3.254, 2.037, 7.658], [9.334, 10.069, 3.409], [6.127, 0.707, 1.551]], "O": [[5.628, 9.375, 4.984], [0.252, 6.813, 10.564], [1.634, 8.298, 1.555], [7.978, 3.621, 4.571], [8.608, 8.841, 9.922], [7.011, 6.717, 8.373], [1.774, 6.48, 8.359], [2.927, 8.434, 8.454], [5.015, 9.696, 2.381], [4.791, 1.379, 6.276], [3.535, 9.218, 0.161], [0.716, 10.352, 3.23], [3.173, 5.891, 10.497], [2.375, 5.767, 3.467], [1.098, 9.909, 7.103], [0.691, 8.412, 5.172], [0.166, 5.608, 2.267], [2.649, 6.909, 5.896], [7.307, 1.853, 0.219], [6.577, 10.15, 10.586], [3.201, 9.544, 6.024], [9.363, 2.421, 6.838], [7.38, 1.025, 5.684], [2.033, 1.412, 5.853], [1.016, 3.426, 1.052], [7.421, 0.948, 8.267], [1.252, 2.903, 3.541], [2.216, 3.825, 7.332], [7.909, 5.97, 6.051], [4.896, 7.203, 3.674], [0.92, 9.384, 9.817], [3.068, 3.169, 9.702], [4.295, 1.33, 1.094], [9.24, 3.353, 1.743], [10.067, 10.608, 5.373], [9.21, 1.372, 3.31], [1.048, 1.861, 8.332], [9.853, 8.196, 2.377], [5.512, 4.876, 5.301], [1.808, 0.958, 1.139], [2.883, 0.443, 8.807], [9.721, 0.042, 0.978], [6.545, 2.04, 3.047], [8.111, 8.775, 4.467], [5.879, 7.44, 0.192], [2.951, 0.562, 3.722], [3.24, 3.898, 2.02], [5.365, 9.541, 8.331], [10.338, 7.59, 7.404], [5.779, 4.777, 2.345], [5.042, 2.316, 8.588], [7.942, 9.384, 6.978], [5.283, 7.306, 6.447], [8.617, 5.912, 0.983], [9.263, 3.521, 9.378], [7.331, 7.057, 2.711], [2.689, 8.702, 3.75], [4.066, 3.149, 4.384], [6.438, 4.481, 10.12], [7.475, 10.012, 2.452], [0.861, 4.511, 9.44], [10.176, 4.721, 6.712], [4.548, 5.166, 8.034], [7.088, 3.851, 7.191], [9.811, 0.274, 8.566], [9.83, 6.629, 4.305]], "Sc": [[0.07, 1.781, 2.05], [6.028, 2.72, 5.061]], "Ta": [[1.492, 7.976, 7.094], [0.059, 3.486, 8.026], [6.12, 5.697, 7.028], [4.028, 8.025, 5.219], [8.936, 0.543, 6.817], [1.6, 10.306, 5.051], [2.877, 2.535, 0.775], [2.835, 4.989, 8.822], [6.433, 8.624, 3.332]]}}, "run_times": ["melt and quench on the learned potential PET-MAD-S 1.6 (with VASP's single points, to correct its pressure), 6 runs (96 to 102 atoms): 6,196 to 7,152 s each on 4 vCPUs (AMD EPYC).", "r²SCAN+rVV10 relaxation in VASP, 6 runs (96 to 102 atoms): 322 to 759 s each on 16 vCPUs (AMD EPYC, Intel Xeon).", "r²SCAN response to a field in VASP, 4 runs (96 to 102 atoms): 909 to 2,084 s each on 16 vCPUs (AMD EPYC, Intel Xeon).", "r²SCAN+rVV10 force constants in VASP, 4 runs (96 to 102 atoms): 874 to 1,953 s each on 16 vCPUs (AMD EPYC, Intel Xeon).", "r²SCAN+rVV10 elastic constants in VASP, 6 runs (96 to 102 atoms): 818 to 1,471 s each on 16 vCPUs (AMD EPYC, Intel Xeon).", "HSE06 levels in VASP, 4 runs (96 to 102 atoms): 214 to 593 s each on 16 vCPUs (AMD EPYC, Intel Xeon).", "r²SCAN optical spectrum in VASP, 4 runs (96 to 102 atoms): 510 to 777 s each on 16 vCPUs (AMD EPYC, Intel Xeon)."]}